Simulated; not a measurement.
{"formula": "Cs3SiS3", "space_group": "C2/m", "property": "band gap", "method": {"name": "HSE06, without phonons or spin–orbit coupling, but for the values that name the coupling", "program": "dft", "known_error": "In our tests on 150 semiconductors to which it gave 1 to 4 eV, HSE06 missed the measured gap by 0.3 eV on average, and was up to about 1 eV too narrow in ionic ones."}, "notes": ["HSE06's band edges were sought on its k-mesh, at points where the ground state's bands lie at or near their edges, and where its own levels pointed to a narrower gap. So a place that symmetry doesn't fix is usually taken from those bands, and is only rough.", "Coordinates of k are in the reciprocal axes of the conventional cell."], "structure": {"cell": {"a": 9.227, "b": 13.295, "c": 8.512, "beta": 115.41}, "sites": [["Cs", "4e", 0.25, 0.25, 0], ["Cs", "4h", 0, 0.1738, 0.5], ["Cs", "4i", 0.2681, 0, 0.3135], ["Si", "4i", 0.3915, 0, 0.8539], ["S", "4i", 0.1608, 0, 0.8607], ["S", "8j", 0.0898, 0.3681, 0.2828]], "relaxed_in": "r²SCAN+rVV10", "starting_structure": "a calculated one, made by putting other elements into a structure from the Materials Project or the Crystallography Open Database and relaxing it with the learned potential PET-OMat"}, "values": {"band_gap_eV": 3.44, "gap_type": "indirect", "valence_top_at": "near k = (0.24, 1, −0.03)", "conduction_bottom_at": "Γ", "least_direct_gap_eV": 3.65, "least_direct_gap_at": "near k = (0.3, 1, −0.1)", "band_gap_with_spin_orbit_eV": 3.43}, "ground_state": {"method": "r²SCAN+rVV10", "program": "dft", "energy_above_hull_meV_per_atom": 0, "band_gap_eV": 2.83, "magnetic_order": "none"}, "notes_on_the_results": {"notes": ["The gap with spin–orbit coupling is HSE06's, less the 0.01 eV that the coupling takes from the gap in r²SCAN on this structure."]}, "run_times": {"this_property": ["HSE06 single point with band energies (14 atoms, 3×3×3 k-mesh, bands at 9 k-points): 32 s on 16 vCPUs (Intel Xeon).", "r²SCAN single point (14 atoms, 3×3×3 k-mesh): 11 s on 4 vCPUs (Intel Xeon).", "r²SCAN single point (14 atoms, 84 k-points): 16 s on 16 vCPUs (Intel Xeon).", "r²SCAN single point with band energies, 3 runs (14 atoms, 3×3×3 k-mesh): from 5 s (bands at 30 k-points) to 19 s (bands at 50 k-points) on 16 vCPUs, summing to 41 s.", "r²SCAN single point with band energies (14 atoms, 3×3×3 k-mesh, bands at 10 k-points): 21 s on 4 vCPUs (Intel Xeon).", "r²SCAN+SOC single point with band energies (14 atoms, 3×3×3 k-mesh, with a search for the band edges over many further k-points): 13 s on 16 vCPUs (Intel Xeon).", "Together these used 29 vCPU-minutes.", "Of these, the runs added for a study of the band edges with spin–orbit coupling (methods run: r²SCAN, r²SCAN+SOC) used 21 vCPU-minutes.", "A calculation may also rest on runs that weren't added for it."]}}